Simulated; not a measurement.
{"formula": "Mg6GaSi2", "space_group": "Immm", "property": "relaxed structure and formation energy", "method": {"name": "r²SCAN", "program": "dft", "known_error": "On alloys and other crystals with few anions or none in our tests, it missed measured formation enthalpies by 0.05 eV per atom and volumes by 1.5% on average. Its competing phases and elements may have used any of our builds. Put on one zero, their energies agreed within 0.13 meV per atom in nine of ten, but about one magnetic run in fifty ended in another state."}, "notes": ["A learned potential took the relaxation's first steps, and DFT finished it. No distortion of lower symmetry was looked for, except any that an order of spins or orbitals brings, so the crystal may be unstable against one.", "The hull is built from a list of measured and predicted phases of these elements, in the same method. Most of those were relaxed by a learned potential and then loosely by DFT, which in a few left the potential's cell as it was.", "The states at the Fermi level are averaged over about 0.1 eV.", "A label such as Mg1 counts that element's sites, in the structure's order.", "The formation energy is relative to hcp Mg, α-Ga and diamond Si.", "Our list of phases has no other structure of this formula, so none was compared."], "values": {"formation_energy_eV_per_atom": -0.054, "energy_above_hull_meV_per_atom": 133, "cohesive_energy_eV_per_atom": 2.55, "band_gap_eV": 0.0, "states_at_fermi_level_per_eV_per_atom": 0.33, "unenhanced_sommerfeld_coefficient_mJ_per_K2_per_mol_of_atoms": 0.77, "density_g_per_cm3": 2.53, "volume_Å3_per_atom": 19.78, "magnetic_order": "none", "dimensions_of_bonding": 3, "is_polar": false, "nearest_neighbours_Å": {"Si–Si": 2.34, "Mg–Si": 2.69, "Mg–Ga": 2.89}, "neighbours": {"Mg1": "3 Si (1 at 2.69 and 2 at 2.82 Å), 1 Ga at 3.01 Å and 9 Mg at 3.10 to 3.51 Å", "Mg2": "2 Si at 2.72 and 2.83 Å, 2 Ga at 2.96 and 2.97 Å and 9 Mg at 3.10 to 3.45 Å", "Mg3": "3 Si (1 at 2.76 and 2 at 2.79 Å), 2 Ga at 2.89 and 3.28 Å and 9 Mg at 3.18 to 3.51 Å", "Ga1": "8 Mg (4 at 2.89 and 4 at 2.96 Å) and 2 Si at 3.00 Å", "Ga2": "12 Mg (4 at 2.97, 4 at 3.01 and 4 at 3.28 Å) [icosahedron]", "Si1": "1 Si at 2.52 Å, 8 Mg (2 at 2.72, 2 at 2.76 and 4 at 2.82 Å) and 1 Ga at 3.00 Å", "Si2": "1 Si at 2.34 Å and 8 Mg (2 at 2.69, 4 at 2.79 and 2 at 2.83 Å)"}, "lowest_mixture_of_other_formulas": [{"formula": "Mg2Si", "space_group": "Fm-3m", "share_of_atoms": 0.667, "formation_energy_eV_per_atom": -0.204, "structure_is_from": "the Materials Project"}, {"formula": "Mg2Ga", "space_group": "P-62c", "share_of_atoms": 0.333, "formation_energy_eV_per_atom": -0.154, "structure_is_from": "the Materials Project"}], "energy_above_that_mixture_meV_per_atom": 133}, "structure": {"cell": {"a": 8.525, "b": 8.676, "c": 9.626}, "sites": [["Mg", "8l", 0, 0.2858, 0.3232], ["Mg", "8m", 0.2024, 0, 0.2492], ["Mg", "8n", 0.1907, 0.2755, 0], ["Ga", "2a", 0, 0, 0], ["Ga", "2c", 0.5, 0.5, 0], ["Si", "4e", 0.352, 0, 0], ["Si", "4j", 0.5, 0, 0.3787]], "relaxed_in": "r²SCAN", "before_relaxation": {"source": "a calculated one from the Alexandria database", "space_group": "Immm", "cell": {"a": 8.453, "b": 8.811, "c": 9.715}, "sites": [["Mg", "8l", 0, 0.2845, 0.3208], ["Mg", "8m", 0.2018, 0, 0.2506], ["Mg", "8n", 0.1926, 0.2771, 0], ["Ga", "2a", 0, 0, 0], ["Ga", "2c", 0.5, 0.5, 0], ["Si", "4e", 0.3517, 0, 0], ["Si", "4j", 0.5, 0, 0.3783]]}}, "notes_on_the_results": {"notes": ["No moments survive from a start with parallel spins."]}, "run_times": {"relaxation_and_ground_state": ["The learned potential PET-MAD, first guess at the structure, which DFT may not use (18 atoms): 13 s on 4 vCPUs (AMD EPYC).", "r²SCAN single point, 2 runs (18 atoms): 10 s (96 k-points, light settings) and 18 s (3×3×3 k-mesh, spin-polarised) on 4 vCPUs (AMD EPYC).", "r²SCAN single point, 2 runs (18 atoms): 8 s (96 k-points, spin-polarised, light settings) and 20 s (256 k-points) on 16 vCPUs.", "r²SCAN relaxation, 2 runs (18 atoms): 16 s (108 k-points, 7 steps) and 17 s (256 k-points, 8 steps) on 16 vCPUs (AMD EPYC).", "r²SCAN single point with band energies (18 atoms, 5×5×5 k-mesh, bands at 102 k-points): 11 s on 16 vCPUs (AMD EPYC).", "Together these used 22 vCPU-minutes."]}}